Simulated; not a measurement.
{"material": "β-Al₁.₂₅Ga₀.₇₅O₃/β-Al₁.₅Ga₀.₅O₃ on β-Al₁.₂₅Ga₀.₇₅O₃(010)", "family": "junctions of β-Ga₂O₃'s alloys", "design": {"substrate": "beta-Al1.25Ga0.75O3", "face": "010", "first": "beta-Al1.25Ga0.75O3", "second": "beta-Al1.5Ga0.5O3"}, "junction": "β-Al₁.₂₅Ga₀.₇₅O₃/β-Al₁.₅Ga₀.₅O₃ on β-Al₁.₂₅Ga₀.₇₅O₃(010)", "structure": "β-gallia", "substrate": "β-Al₁.₂₅Ga₀.₇₅O₃", "face": "(010)", "method": {"program": "dft", "version": "0.2.0 for most permittivities and relaxations of superlattices", "settings": "PAW at 520 eV. Each layer is relaxed in r²SCAN as a strained bulk crystal. Its band edges are those of a dielectric-dependent hybrid, which is PBE0 with its share of exact exchange set once to the inverse of the layer's electronic permittivity in r²SCAN. r²SCAN adds the shifts from a finer k-mesh and from spin–orbit coupling. The potentials at the atoms of an r²SCAN superlattice line up the two layers, whose middles are held while the interfaces relax, and the barriers are the mean of its two interfaces'."}, "check_against_measurements": {"summary": "The barrier for electrons was compared with 10 measured junctions of β-(Al,Ga)₂O₃ on β-Ga₂O₃ (Bhuiyan et al., 2020, 2021 and 2023; Wakabayashi et al., 2018), each a valence offset from photoemission plus measured gaps, with up to 52% Al, which was rounded to eighths. Its mean error was 0.07 eV in a value and 0.12 eV in a change between two junctions, but nine of the ten come from one laboratory and are uncertain by 0.15 to 0.2 eV, and four are on (100), which isn't offered here since its calculated value depends by up to 0.2 eV on where the alloy's cell is cut. The barrier for holes, on which the type of alignment rests, failed its check, and the face's effect, alloys with In or more Al, other substrates and the gaps are unchecked.", "properties": {"barrier for electrons": {"bar": "met", "least_change_taken_as_resolved": "0.2 eV"}}, "failed": {"barrier for holes": "an error in a change of 0.133 eV, against a bar of 0.06 and 0.125 for predicting no change"}}, "warnings": "An alloy is one small ordered cell, the interfaces are undoped, and the atoms don't vibrate. Whether a layer could be grown, or would relax its strain, separate or take another structure, is untested.", "definitions": "The barrier for electrons is the second layer's conduction edge less the first's, and that for holes is the first's valence edge less the second's. Of the four methods, the last is the result, and the only one that the check against measurements speaks of. The substrate only sets the lattice in the plane. Strain is positive under tension, against a lattice that in an alloy is interpolated linearly between calculated ones.", "barriers_from_the_first_layer_into_the_second_eV": {"r²SCAN": {"electrons": 0.169, "holes": 0.009}, "HSE06": {"electrons": 0.154, "holes": 0.014}, "dielectric-dependent hybrid": {"electrons": 0.188, "holes": 0.078}, "that hybrid with spin–orbit coupling": {"electrons": 0.188, "holes": 0.078}}, "calculated_alignment": "between straddling and staggered, as one barrier is under 0.1 eV", "layers": [{"material": "β-Al₁.₂₅Ga₀.₇₅O₃", "is_an_ordered_model_of_an_alloy": true, "strains_along_the_cell_vectors_in_the_plane_percent": [0.0, 0.0], "principal_strains_in_the_plane_percent": [0.0, 0.0], "strain_along_the_growth_percent": -0.57, "mean_bonds_A": {"Al–O": 1.927, "Al–O in tetrahedra": 1.781, "Ga–O in tetrahedra": 1.835}, "electronic_permittivity_r2scan": 3.24, "share_of_exact_exchange": 0.308, "orbitals_of_the_edges_r2scan": {"valence": {"O 2p": 0.981, "Al 3p": 0.006, "Ga 4p": 0.006}, "conduction": {"O 2s": 0.307, "O 2p": 0.067, "Al 3s": 0.23, "Al 3p": 0.005, "Ga 4s": 0.38, "Ga 4p": 0.01}}, "gap_eV": {"r²SCAN": 4.235, "HSE06": 5.377, "dielectric-dependent hybrid": 6.737, "that hybrid with spin–orbit coupling": 6.737}, "structure_before_relaxing_A": {"symbols": ["O", "O", "O", "O", "O", "O", "O", "O", "O", "O", "O", "O", "Al", "Al", "Al", "Al", "Al", "Ga", "Ga", "Ga"], "cell": [[5.69, 0.0, 0.0], [-2.888699, 11.621361, 0.0], [0.0, 0.0, 2.958]], "positions": [[0.149265, 1.917525, 0.0], [2.703725, 2.010496, 0.0], [0.029535, 5.764195, 0.0], [2.771766, 5.857166, 0.0], [0.097576, 9.610866, 0.0], [2.652036, 9.703837, 0.0], [4.216115, 0.046485, 1.479], [1.541925, 3.800185, 1.479], [4.096386, 3.893156, 1.479], [-1.295085, 7.728205, 1.479], [1.259375, 7.821176, 1.479], [-1.414815, 11.574876, 1.479], [2.921182, 3.951263, 0.0], [-0.119882, 7.670099, 0.0], [1.324468, 1.859418, 1.479], [1.476833, 9.761944, 1.479], [4.263567, 1.045923, 0.0], [-1.462266, 10.575439, 0.0], [-0.017917, 4.764758, 1.479], [2.819217, 6.856603, 1.479]]}, "structure_after_relaxing_A": {"symbols": ["O", "O", "O", "O", "O", "O", "O", "O", "O", "O", "O", "O", "Al", "Al", "Al", "Al", "Al", "Ga", "Ga", "Ga"], "cell": [[5.69, 0.0, 0.0], [-2.888699, 11.621361, 0.0], [0.0, 0.0, 2.941221]], "positions": [[0.150549, 1.861105, 0.0], [2.727478, 1.99908, 0.0], [0.030215, 5.834666, 0.0], [2.775337, 5.778003, 0.0], [0.118045, 9.607314, 0.0], [2.59778, 9.730571, 0.0], [4.224219, 0.06163, 1.47061], [1.553228, 3.747979, 1.47061], [4.06484, 3.881593, 1.47061], [-1.25871, 7.746146, 1.47061], [1.246968, 7.859788, 1.47061], [-1.407403, 11.629872, 1.47061], [2.903118, 3.918399, 0.0], [-0.085425, 7.684966, 0.0], [1.33373, 1.841917, 1.47061], [1.442617, 9.802208, 1.47061], [4.267083, 1.048556, 0.0], [-1.47638, 10.563052, 0.0], [-0.021766, 4.75101, 1.47061], [2.827485, 6.865759, 1.47061]]}}, {"material": "β-Al₁.₅Ga₀.₅O₃", "is_an_ordered_model_of_an_alloy": true, "strains_along_the_cell_vectors_in_the_plane_percent": [0.41, 0.47], "principal_strains_in_the_plane_percent": [0.4, 0.49], "strain_along_the_growth_percent": -0.61, "mean_bonds_A": {"Al–O": 1.93, "Al–O in tetrahedra": 1.773, "Ga–O in tetrahedra": 1.839}, "electronic_permittivity_r2scan": 3.16, "share_of_exact_exchange": 0.317, "orbitals_of_the_edges_r2scan": {"valence": {"O 2p": 0.98, "Al 3p": 0.01}, "conduction": {"O 2s": 0.297, "O 2p": 0.087, "Al 3s": 0.255, "Al 3p": 0.016, "Ga 4s": 0.34, "Ga 4p": 0.005}}, "gap_eV": {"r²SCAN": 4.413, "HSE06": 5.546, "dielectric-dependent hybrid": 7.002, "that hybrid with spin–orbit coupling": 7.003}, "structure_before_relaxing_A": {"symbols": ["O", "O", "O", "O", "O", "O", "O", "O", "O", "O", "O", "O", "Al", "Al", "Al", "Al", "Al", "Al", "Ga", "Ga"], "cell": [[5.69, 0.0, 0.0], [-2.888699, 11.621361, 0.0], [0.0, 0.0, 2.934183]], "positions": [[0.149265, 1.917525, 0.0], [2.703725, 2.010496, 0.0], [0.029535, 5.764195, 0.0], [2.771766, 5.857166, 0.0], [0.097576, 9.610866, 0.0], [2.652036, 9.703837, 0.0], [4.216115, 0.046485, 1.467092], [1.541925, 3.800185, 1.467092], [4.096386, 3.893156, 1.467092], [-1.295085, 7.728205, 1.467092], [1.259375, 7.821176, 1.467092], [-1.414815, 11.574876, 1.467092], [2.921182, 3.951263, 0.0], [-0.119882, 7.670099, 0.0], [1.324468, 1.859418, 1.467092], [1.476833, 9.761944, 1.467092], [4.263567, 1.045923, 0.0], [-1.462266, 10.575439, 0.0], [-0.017917, 4.764758, 1.467092], [2.819217, 6.856603, 1.467092]]}, "structure_after_relaxing_A": {"symbols": ["O", "O", "O", "O", "O", "O", "O", "O", "O", "O", "O", "O", "Al", "Al", "Al", "Al", "Al", "Al", "Ga", "Ga"], "cell": [[5.69, 0.0, 0.0], [-2.888699, 11.621361, 0.0], [0.0, 0.0, 2.924067]], "positions": [[0.164931, 1.830155, 0.0], [2.722509, 1.979024, 0.0], [0.031636, 5.846595, 0.0], [2.769665, 5.774766, 0.0], [0.078792, 9.642337, 0.0], [2.636369, 9.791207, 0.0], [4.213807, 0.07129, 1.462034], [1.549277, 3.73314, 1.462034], [4.065857, 3.868992, 1.462034], [-1.264556, 7.75237, 1.462034], [1.252024, 7.888222, 1.462034], [-1.412506, 11.550071, 1.462034], [2.890907, 3.911079, 0.0], [-0.089606, 7.710282, 0.0], [1.346047, 1.796006, 1.462034], [1.455253, 9.825356, 1.462034], [4.271743, 1.048591, 0.0], [-1.470443, 10.57277, -0.0], [-0.021691, 4.749817, 1.462034], [2.822992, 6.871544, 1.462034]]}}], "superlattice": {"thicknesses_A": {"β-Al₁.₂₅Ga₀.₇₅O₃": 10.3, "β-Al₁.₅Ga₀.₅O₃": 10.2}, "atoms_held": [2, 5, 9, 12, 16, 19, 22, 25, 29, 32, 36, 39, 44, 47, 50, 53, 58, 61, 64, 67, 71, 74, 78, 81, 85, 88, 93, 96, 100, 103, 107, 110, 113, 116, 121, 124, 127, 130, 135, 138], "structure_before_relaxing_A": {"symbols": ["O", "O", "O", "O", "O", "O", "O", "O", "O", "O", "O", "O", "O", "O", "O", "O", "O", "O", "O", "O", "O", "O", "O", "O", "O", "O", "O", "O", "O", "O", "O", "O", "O", "O", "O", "O", "O", "O", "O", "O", "O", "O", "Al", "Al", "Al", "Al", "Al", "Al", "Al", "Al", "Al", "Al", "Al", "Al", "Al", "Al", "Al", "Al", "Al", "Al", "Ga", "Ga", "Ga", "Ga", "Ga", "Ga", "Ga", "Ga", "Ga", "Ga", "O", "O", "O", "O", "O", "O", "O", "O", "O", "O", "O", "O", "O", "O", "O", "O", "O", "O", "O", "O", "O", "O", "O", "O", "O", "O", "O", "O", "O", "O", "O", "O", "O", "O", "O", "O", "O", "O", "O", "O", "O", "O", "Al", "Al", "Al", "Al", "Al", "Al", "Al", "Al", "Al", "Al", "Al", "Al", "Al", "Al", "Al", "Al", "Al", "Al", "Al", "Al", "Al", "Ga", "Ga", "Ga", "Ga", "Ga", "Ga", "Ga"], "cell": [[5.69, 0.0, 0.0], [-2.888699, 11.621361, 0.0], [0.0, 0.0, 20.528508]], "positions": [[0.150549, 1.861105, 0.0], [0.150549, 1.861105, 2.941221], [0.150549, 1.861105, 5.882442], [0.150549, 1.861105, 8.823663], [2.727478, 1.99908, 2.941221], [2.727478, 1.99908, 5.882442], [2.727478, 1.99908, 8.823663], [0.030215, 5.834666, 0.0], [0.030215, 5.834666, 2.941221], [0.030215, 5.834666, 5.882442], [0.030215, 5.834666, 8.823663], [2.775337, 5.778003, 2.941221], [2.775337, 5.778003, 5.882442], [2.775337, 5.778003, 8.823663], [0.118045, 9.607314, 0.0], [0.118045, 9.607314, 2.941221], [0.118045, 9.607314, 5.882442], [0.118045, 9.607314, 8.823663], [2.59778, 9.730571, 2.941221], [2.59778, 9.730571, 5.882442], [2.59778, 9.730571, 8.823663], [4.224219, 0.06163, 1.47061], [4.224219, 0.06163, 4.411831], [4.224219, 0.06163, 7.353052], [1.553228, 3.747979, 1.47061], [1.553228, 3.747979, 4.411831], [1.553228, 3.747979, 7.353052], [1.553228, 3.747979, 10.294273], [4.06484, 3.881593, 1.47061], [4.06484, 3.881593, 4.411831], [4.06484, 3.881593, 7.353052], [-1.25871, 7.746146, 1.47061], [-1.25871, 7.746146, 4.411831], [-1.25871, 7.746146, 7.353052], [-1.25871, 7.746146, 10.294273], [1.246968, 7.859788, 1.47061], [1.246968, 7.859788, 4.411831], [1.246968, 7.859788, 7.353052], [1.481296, 0.008511, 1.47061], [1.481296, 0.008511, 4.411831], [1.481296, 0.008511, 7.353052], [1.481296, 0.008511, 10.294273], [2.903118, 3.918399, 0.0], [2.903118, 3.918399, 2.941221], [2.903118, 3.918399, 5.882442], [2.903118, 3.918399, 8.823663], [-0.085425, 7.684966, 2.941221], [-0.085425, 7.684966, 5.882442], [-0.085425, 7.684966, 8.823663], [1.33373, 1.841917, 1.47061], [1.33373, 1.841917, 4.411831], [1.33373, 1.841917, 7.353052], [1.442617, 9.802208, 1.47061], [1.442617, 9.802208, 4.411831], [1.442617, 9.802208, 7.353052], [1.442617, 9.802208, 10.294273], [4.267083, 1.048556, 0.0], [4.267083, 1.048556, 2.941221], [4.267083, 1.048556, 5.882442], [4.267083, 1.048556, 8.823663], [-1.47638, 10.563052, 2.941221], [-1.47638, 10.563052, 5.882442], [-1.47638, 10.563052, 8.823663], [-0.021766, 4.75101, 1.47061], [-0.021766, 4.75101, 4.411831], [-0.021766, 4.75101, 7.353052], [2.827485, 6.865759, 1.47061], [2.827485, 6.865759, 4.411831], [2.827485, 6.865759, 7.353052], [2.827485, 6.865759, 10.294273], [0.164931, 1.830155, 11.756307], [0.164931, 1.830155, 14.680374], [0.164931, 1.830155, 17.604441], [2.722509, 1.979024, 11.756307], [2.722509, 1.979024, 14.680374], [2.722509, 1.979024, 17.604441], [2.722509, 1.979024, -0.0], [0.031636, 5.846595, 11.756307], [0.031636, 5.846595, 14.680374], [0.031636, 5.846595, 17.604441], [2.769665, 5.774766, 11.756307], [2.769665, 5.774766, 14.680374], [2.769665, 5.774766, 17.604441], [2.769665, 5.774766, -0.0], [0.078792, 9.642337, 11.756307], [0.078792, 9.642337, 14.680374], [0.078792, 9.642337, 17.604441], [2.636369, 9.791207, 11.756307], [2.636369, 9.791207, 14.680374], [2.636369, 9.791207, 17.604441], [2.636369, 9.791207, -0.0], [4.213807, 0.07129, 10.294274], [4.213807, 0.07129, 13.218341], [4.213807, 0.07129, 16.142408], [4.213807, 0.07129, 19.066475], [1.549277, 3.73314, 13.218341], [1.549277, 3.73314, 16.142408], [1.549277, 3.73314, 19.066475], [4.065857, 3.868992, 10.294274], [4.065857, 3.868992, 13.218341], [4.065857, 3.868992, 16.142408], [4.065857, 3.868992, 19.066475], [-1.264556, 7.75237, 13.218341], [-1.264556, 7.75237, 16.142408], [-1.264556, 7.75237, 19.066475], [1.252024, 7.888222, 10.294274], [1.252024, 7.888222, 13.218341], [1.252024, 7.888222, 16.142408], [1.252024, 7.888222, 19.066475], [-1.412506, 11.550071, 13.218341], [-1.412506, 11.550071, 16.142408], [-1.412506, 11.550071, 19.066475], [2.890907, 3.911079, 11.756307], [2.890907, 3.911079, 14.680374], [2.890907, 3.911079, 17.604441], [-0.089606, 7.710282, 11.756307], [-0.089606, 7.710282, 14.680374], [-0.089606, 7.710282, 17.604441], [-0.089606, 7.710282, -0.0], [1.346047, 1.796006, 10.294274], [1.346047, 1.796006, 13.218341], [1.346047, 1.796006, 16.142408], [1.346047, 1.796006, 19.066475], [1.455253, 9.825356, 13.218341], [1.455253, 9.825356, 16.142408], [1.455253, 9.825356, 19.066475], [4.271743, 1.048591, 11.756307], [4.271743, 1.048591, 14.680374], [4.271743, 1.048591, 17.604441], [-1.470443, 10.57277, 11.756307], [-1.470443, 10.57277, 14.680374], [-1.470443, 10.57277, 17.604441], [-1.470443, 10.57277, -0.0], [-0.021691, 4.749817, 10.294274], [-0.021691, 4.749817, 13.218341], [-0.021691, 4.749817, 16.142408], [-0.021691, 4.749817, 19.066475], [2.822992, 6.871544, 13.218341], [2.822992, 6.871544, 16.142408], [2.822992, 6.871544, 19.066475]]}, "structure_after_relaxing_A": {"symbols": ["O", "O", "O", "O", "O", "O", "O", "O", "O", "O", "O", "O", "O", "O", "O", "O", "O", "O", "O", "O", "O", "O", "O", "O", "O", "O", "O", "O", "O", "O", "O", "O", "O", "O", "O", "O", "O", "O", "O", "O", "O", "O", "Al", "Al", "Al", "Al", "Al", "Al", "Al", "Al", "Al", "Al", "Al", "Al", "Al", "Al", "Al", "Al", "Al", "Al", "Ga", "Ga", "Ga", "Ga", "Ga", "Ga", "Ga", "Ga", "Ga", "Ga", "O", "O", "O", "O", "O", "O", "O", "O", "O", "O", "O", "O", "O", "O", "O", "O", "O", "O", "O", "O", "O", "O", "O", "O", "O", "O", "O", "O", "O", "O", "O", "O", "O", "O", "O", "O", "O", "O", "O", "O", "O", "O", "Al", "Al", "Al", "Al", "Al", "Al", "Al", "Al", "Al", "Al", "Al", "Al", "Al", "Al", "Al", "Al", "Al", "Al", "Al", "Al", "Al", "Ga", "Ga", "Ga", "Ga", "Ga", "Ga", "Ga"], "cell": [[5.69, 0.0, 0.0], [-2.888699, 11.621361, 0.0], [0.0, 0.0, 20.528508]], "positions": [[0.156624, 1.848479, 0.00087], [0.158558, 1.847022, 2.936563], [0.150549, 1.861105, 5.882442], [0.158072, 1.845507, 8.826319], [2.725503, 1.992472, 2.938832], [2.727478, 1.99908, 5.882442], [2.725284, 1.990503, 8.824543], [0.030731, 5.843951, 0.005327], [0.031981, 5.837125, 2.941731], [0.030215, 5.834666, 5.882442], [0.03141, 5.837217, 8.822465], [2.773122, 5.777286, 2.941527], [2.775337, 5.778003, 5.882442], [2.77286, 5.776601, 8.820151], [0.076148, 9.640868, 0.010881], [0.118162, 9.611467, 2.945302], [0.118045, 9.607314, 5.882442], [0.119127, 9.609954, 8.818556], [2.599395, 9.73867, 2.941455], [2.59778, 9.730571, 5.882442], [2.598357, 9.736638, 8.822748], [4.21893, 0.068202, 1.481994], [4.224219, 0.06163, 4.411831], [4.224217, 0.062419, 7.347699], [1.551726, 3.741757, 1.472349], [1.553228, 3.747979, 4.411831], [1.552205, 3.745014, 7.353907], [1.550979, 3.74012, 10.288994], [4.065898, 3.876709, 1.471731], [4.06484, 3.881593, 4.411831], [4.065395, 3.877572, 7.354389], [-1.26103, 7.747435, 1.478743], [-1.25871, 7.746146, 4.411831], [-1.258691, 7.744478, 7.349894], [-1.261984, 7.748683, 10.282746], [1.249574, 7.875474, 1.461342], [1.246968, 7.859788, 4.411831], [1.247332, 7.859488, 7.353634], [1.478177, -0.02797, 1.407112], [1.481296, 0.008511, 4.411831], [1.482636, 0.004175, 7.361363], [1.477774, -0.028985, 10.355656], [2.895647, 3.914723, 0.004073], [2.899981, 3.917258, 2.939079], [2.903118, 3.918399, 5.882442], [2.898772, 3.916048, 8.823145], [-0.087365, 7.692277, 2.944345], [-0.085425, 7.684966, 5.882442], [-0.086332, 7.691189, 8.818635], [1.339796, 1.821177, 1.467233], [1.33373, 1.841917, 4.411831], [1.335842, 1.836929, 7.352085], [1.449096, 9.815148, 1.462667], [1.442617, 9.802208, 4.411831], [1.442982, 9.80387, 7.353998], [1.448204, 9.814414, 10.300342], [4.269784, 1.049923, 0.014226], [4.268794, 1.048748, 2.947709], [4.267083, 1.048556, 5.882442], [4.26863, 1.047989, 8.814255], [-1.474201, 10.574987, 2.922999], [-1.47638, 10.563052, 5.882442], [-1.474334, 10.56904, 8.844599], [-0.021092, 4.752434, 1.471248], [-0.021766, 4.75101, 4.411831], [-0.022078, 4.751774, 7.353402], [2.824748, 6.869527, 1.474969], [2.827485, 6.865759, 4.411831], [2.827459, 6.867316, 7.351214], [2.824641, 6.868836, 10.286296], [0.156031, 1.848363, 11.759033], [0.164931, 1.830155, 14.680374], [0.163549, 1.830544, 17.605186], [2.72423, 1.988651, 11.757441], [2.722509, 1.979024, 14.680374], [2.722541, 1.979377, 17.606544], [2.724528, 1.989438, 0.003145], [0.029936, 5.843081, 11.75523], [0.031636, 5.846595, 14.680374], [0.031295, 5.846998, 17.605675], [2.770995, 5.776089, 11.752867], [2.769665, 5.774766, 14.680374], [2.769428, 5.77735, 17.606495], [2.771373, 5.777202, 0.007612], [0.076539, 9.64001, 11.75023], [0.078792, 9.642337, 14.680374], [0.077975, 9.642701, 17.607469], [2.635684, 9.786603, 11.754659], [2.636369, 9.791207, 14.680374], [2.635244, 9.791872, 17.606391], [2.635378, 9.7879, 0.006495], [4.218413, 0.066627, 10.279588], [4.213727, 0.071156, 13.212908], [4.213807, 0.07129, 16.142408], [4.213321, 0.071247, 19.076842], [1.550568, 3.736112, 13.219743], [1.549277, 3.73314, 16.142408], [1.550491, 3.736736, 19.067519], [4.065053, 3.875783, 10.289767], [4.065533, 3.873192, 13.220045], [4.065857, 3.868992, 16.142408], [4.065434, 3.875069, 19.067538], [-1.264837, 7.753273, 13.21508], [-1.264556, 7.75237, 16.142408], [-1.264563, 7.752705, 19.073227], [1.24903, 7.873678, 10.301276], [1.251375, 7.888543, 13.218765], [1.252024, 7.888222, 16.142408], [1.251111, 7.889206, 19.069749], [-1.414474, 11.553384, 13.225824], [-1.412506, 11.550071, 16.142408], [-1.415182, 11.552815, 19.059747], [2.895851, 3.914207, 11.756299], [2.890907, 3.911079, 14.680374], [2.891753, 3.912054, 17.605792], [-0.089379, 7.703427, 11.750969], [-0.089606, 7.710282, 14.680374], [-0.090377, 7.709549, 17.607667], [-0.089907, 7.704307, 0.009958], [1.339316, 1.82059, 10.293534], [1.34422, 1.801084, 13.216842], [1.346047, 1.796006, 16.142408], [1.343216, 1.801071, 19.069462], [1.454718, 9.824183, 13.219977], [1.455253, 9.825356, 16.142408], [1.454407, 9.824272, 19.068484], [4.269439, 1.049428, 11.747018], [4.271743, 1.048591, 14.680374], [4.270856, 1.046981, 17.609709], [-1.472352, 10.568876, 11.774155], [-1.470443, 10.57277, 14.680374], [-1.471327, 10.573333, 17.601306], [-1.472113, 10.570547, -0.014231], [-0.021749, 4.750313, 10.290745], [-0.021035, 4.748774, 13.218775], [-0.021691, 4.749817, 16.142408], [-0.020702, 4.750505, 19.068945], [2.822448, 6.870406, 13.216497], [2.822992, 6.871544, 16.142408], [2.822252, 6.870967, 19.071665]]}}, "run_times": ["r²SCAN relaxation of a strained layer in the DFT code, 2 runs (20 atoms): 16 to 28 s each on 16 vCPUs (AMD EPYC).", "r²SCAN bands and permittivity of a strained layer in the DFT code, 2 runs (20 atoms): 47 to 115 s each on 16 vCPUs (AMD EPYC, Intel Xeon).", "r²SCAN, HSE06, dielectric-dependent hybrid and spin–orbit levels of a strained layer in the DFT code, 2 runs (20 atoms): 102 to 236 s each on 16 vCPUs (AMD EPYC).", "r²SCAN relaxation of the superlattice (140 atoms): 69 s on 16 vCPUs (AMD EPYC)."]}